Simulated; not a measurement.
{"formula": "Ti2Cu4Zn", "space_group": "Immm", "property": "relaxed structure and formation energy", "method": {"name": "r²SCAN", "program": "dft", "known_error": "On alloys and other crystals with few anions or none in our tests, it missed measured formation enthalpies by 0.05 eV per atom and volumes by 1.5% on average. Its competing phases and elements may have used any of our builds. Put on one zero, their energies agreed within 0.13 meV per atom in nine of ten, but about one magnetic run in fifty ended in another state."}, "notes": ["A learned potential took the relaxation's first steps, and DFT finished it. No distortion of lower symmetry was looked for, except any that an order of spins or orbitals brings, so the crystal may be unstable against one.", "The hull is built from a list of measured and predicted phases of these elements, in the same method. Most of those were relaxed by a learned potential and then loosely by DFT, which in a few left the potential's cell as it was.", "In our tests the cohesive energies of 22 transition metals missed by 0.4 eV per atom on average, and a compound carries its elements' errors in proportion.", "The states at the Fermi level are averaged over about 0.1 eV.", "A label such as Cu1 counts that element's sites, in the structure's order.", "The formation energy is relative to ω-Ti (lower in r²SCAN than its usual form), fcc Cu and hcp Zn.", "Our list of phases has no other structure of this formula, so none was compared."], "structure": {"cell": {"a": 2.555, "b": 4.163, "c": 17.323}, "sites": [["Ti", "4i", 0, 0, 0.4158], ["Cu", "4i", 0, 0, 0.1486], ["Cu", "4j", 0.5, 0, 0.274], ["Zn", "2a", 0, 0, 0]], "relaxed_in": "r²SCAN", "before_relaxation": {"source": "a calculated one from the Alexandria database", "space_group": "Immm", "cell": {"a": 2.569, "b": 4.22, "c": 17.526}, "sites": [["Ti", "4i", 0, 0, 0.4163], ["Cu", "4i", 0, 0, 0.1481], ["Cu", "4j", 0.5, 0, 0.2748], ["Zn", "2a", 0, 0, 0]]}}, "values": {"formation_energy_eV_per_atom": -0.082, "energy_above_hull_meV_per_atom": 81, "cohesive_energy_eV_per_atom": 3.86, "band_gap_eV": 0.0, "states_at_fermi_level_per_eV_per_atom": 0.56, "unenhanced_sommerfeld_coefficient_mJ_per_K2_per_mol_of_atoms": 1.31, "density_g_per_cm3": 7.49, "volume_Å3_per_atom": 13.16, "magnetic_order": "none", "dimensions_of_bonding": 3, "is_polar": false, "nearest_neighbours_Å": {"Cu–Cu": 2.48, "Ti–Ti": 2.55, "Zn–Zn": 2.55}, "neighbours": {"Ti": "3 Ti (2 at 2.55 and 1 at 2.92 Å), 6 Cu (4 at 2.69 and 2 at 2.77 Å) and 4 Zn at 2.84 Å", "Cu1": "6 Cu (2 at 2.48, 2 at 2.52 and 2 at 2.55 Å), 1 Zn at 2.57 Å and 4 Ti at 2.69 Å", "Cu2": "10 Cu at 2.48 to 2.58 Å and 2 Ti at 2.77 Å [anticuboctahedron]", "Zn": "2 Zn at 2.55 Å, 2 Cu at 2.57 Å and 8 Ti at 2.84 Å [cuboctahedron]"}, "lowest_mixture_of_other_formulas": [{"formula": "TiCu2Zn", "space_group": "Fm-3m", "share_of_atoms": 0.571, "formation_energy_eV_per_atom": -0.19, "structure_is_from": "the Materials Project"}, {"formula": "TiCu2", "space_group": "Cmcm", "share_of_atoms": 0.429, "formation_energy_eV_per_atom": -0.129, "structure_is_from": "the Materials Project"}], "energy_above_that_mixture_meV_per_atom": 81}, "notes_on_the_results": {"notes": ["No lower state came from starting with parallel or opposed spins."]}, "run_times": {"relaxation_and_ground_state": ["The learned potential PET-MAD, first guess at the structure, which DFT may not use (7 atoms): 13 s on 4 vCPUs (AMD EPYC).", "r²SCAN single point, 8 runs (7 atoms): from 9 s (392 k-points, light settings) to 19 s (960 k-points) on 4 vCPUs (AMD EPYC), summing to 1.9 min.", "r²SCAN single point, 4 runs (14 atoms, 196 k-points, spin-polarised, light settings): 13 to 18 s each on 16 vCPUs (AMD EPYC), summing to 63 s.", "r²SCAN relaxation (7 atoms, 405 k-points, 6 steps): 26 s on 4 vCPUs (AMD EPYC).", "r²SCAN relaxation (7 atoms, 960 k-points, 4 steps): 13 s on 16 vCPUs (AMD EPYC).", "r²SCAN single point with band energies (7 atoms, 512 k-points, bands at 428 k-points): 10 s on 16 vCPUs (AMD EPYC).", "Together these used 33 vCPU-minutes."]}}